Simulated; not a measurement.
{"formula": "Hg4BeSe5", "space_group": "I-4", "property": "second-order optical susceptibility", "method": {"name": "r²SCAN perturbation theory to third order, for the electrons at low frequency with the ions held, on the structure from r²SCAN+rVV10", "program": "The DFT code, with our own scripts for the figures over directions", "known_error": "The error of these figures isn't known, since our tests against measurement counted no such run."}, "notes": ["The response has local fields but no excitons, and keeps r²SCAN's own gap, which is about 0.2 eV on its k-mesh, though a mesh can miss the band edges.", "The remaining notes are on the crystal's structure and ground state.", "With spin–orbit coupling a gap in r²SCAN+rVV10 is usually too narrow, so it needn't be nearer the real one than the gap without."], "caution": "Some of these results are doubtful; see the notes after them.", "values": {"powder_d_pm_per_V": null, "largest_d_with_pump_and_harmonic_polarised_alike_pm_per_V": null}, "structure": {"cell": {"a": 9.336, "c": 5.957}, "sites": [["Hg", "8g", 0.1011, 0.2874, 0.4983], ["Be", "2a", 0, 0, 0], ["Se", "2c", 0, 0.5, 0.25], ["Se", "8g", 0.0843, 0.8201, 0.789]], "relaxed_in": "r²SCAN+rVV10", "starting_structure": "a calculated one, made by putting other elements into a structure from the Materials Project or the Crystallography Open Database and relaxing it with the learned potential PET-OMat"}, "ground_state": {"method": "r²SCAN+rVV10", "program": "dft", "energy_above_hull_meV_per_atom": 35, "magnetic_order": "none"}, "notes_on_the_results": {"notes": ["This run failed a check, so its figures are only in these notes, as calculated, and aren't given as values. In r²SCAN+rVV10 the gap is only 0.12 eV, under our limit of 0.3 eV, below which a response of third order may be far off. In r²SCAN+rVV10 the least direct gap is only 0.12 eV, under our limit of 0.7 eV, below which a response of third order depends strongly on the gap, and may not be converged.", "d = χ⁽²⁾/2 in pm/V, with x, y and z along a, b and c: d₁₄ = +111, d₃₁ = +96.9, and symmetry gives the rest.", "Kurtz and Perry's root mean square over orientations, as for a powder, is 124 pm/V. With the pump and its harmonic polarised alike, d reaches 170 pm/V, at θ = 55° from z and φ = 24° from x.", "The electrons' refractive index at low frequency is 3.455 for light polarised across c and 3.402 along it. Miller's ratio, the powder's d over the cube of the mean susceptibility of 10.8, is 0.098 pm/V. The run bounds its own numerical error at 0.37 pm/V in an entry of d.", "Spin–orbit coupling, which this response leaves out, closes the crystal's calculated gap, and if it closes the real one these values don't hold.", "The remaining notes are on the crystal's structure and ground state.", "In r²SCAN+rVV10, a gap as narrow as this crystal's is often half the real one, or less."]}, "run_times": {"this_property": ["r²SCAN DFPT Raman tensors and χ⁽²⁾ with their ground state (10 atoms, 4×4×4 k-mesh, 8×8×8 k-mesh for the density and further k-points of its own for the field's response): 25 min on 16 vCPUs (AMD EPYC)."]}}